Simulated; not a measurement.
{"formula": "Pt7GaGe2", "space_group": "I4/mmm", "property": "relaxed structure and formation energy", "method": {"name": "r²SCAN", "program": "our DFT code", "known_error": "On alloys and other crystals with few anions or none in our tests, it missed measured formation enthalpies by 0.05 eV per atom and volumes by 1.5% on average. Its competing phases and elements may have used any of our builds. Put on one zero, their energies agreed within 0.13 meV per atom in nine of ten, but about one magnetic run in fifty ended in another state."}, "notes": ["A learned potential took the relaxation's first steps, and DFT finished it. No distortion of lower symmetry was looked for, except any that an order of spins or orbitals brings, so the crystal may be unstable against one.", "The values with spin–orbit coupling rest on a further run, with no atom moved. All the others leave it out. In our tests on six compounds, our DFT code and VASP differed by 0.01 eV per atom on average in the coupling's effect on the formation energy.", "The hull is built from a list of measured and predicted phases of these elements, in the same method. Most of those were relaxed by a learned potential and then loosely by DFT, which in a few left the potential's cell as it was.", "In our tests the cohesive energies of 22 transition metals missed by 0.4 eV per atom on average, and a compound carries its elements' errors in proportion.", "The states at the Fermi level are averaged over about 0.1 eV.", "A label such as Pt1 counts that element's sites, in the structure's order.", "The formation energy is relative to fcc Pt, α-Ga and diamond Ge.", "Our list of phases has no other structure of this formula, so none was compared."], "values": {"formation_energy_eV_per_atom": -0.421, "energy_above_hull_meV_per_atom": 28, "cohesive_energy_eV_per_atom": 5.46, "band_gap_eV": 0.0, "states_at_fermi_level_per_eV_per_atom": 0.41, "unenhanced_sommerfeld_coefficient_mJ_per_K2_per_mol_of_atoms": 0.97, "density_g_per_cm3": 16.49, "volume_Å3_per_atom": 15.92, "magnetic_order": "none", "formation_energy_with_spin_orbit_eV_per_atom": -0.38, "band_gap_with_spin_orbit_eV": 0.0, "states_at_fermi_level_with_spin_orbit_per_eV_per_atom": 0.44, "dimensions_of_bonding": 3, "is_polar": false, "nearest_neighbours_Å": {"Pt–Ge": 2.51, "Pt–Ga": 2.78, "Pt–Pt": 2.78}, "neighbours": {"Pt1": "8 Pt at 2.78 Å and 4 Ga at 2.83 Å [cuboctahedron]", "Pt2": "4 Ge at 2.53 Å and 6 Pt (4 at 2.83 and 2 at 3.06 Å)", "Pt3": "2 Ge at 2.51 Å (106° apart), 7 Pt (2 at 2.78, 4 at 2.83 and 1 at 3.06 Å) and 2 Ga at 2.78 Å", "Ga": "12 Pt (8 at 2.78 and 4 at 2.83 Å) [cuboctahedron]", "Ge": "8 Pt (4 at 2.51 and 4 at 2.53 Å) [cube]"}, "shortest_distances_of_other_pairs_Å": {"Ga–Ga": 4.0, "Ge–Ge": 4.0}, "lowest_mixture_of_other_formulas": [{"formula": "Pt2Ge", "space_group": "I4/mmm", "share_of_atoms": 0.6, "formation_energy_eV_per_atom": -0.428, "structure_is_by_analogy": true}, {"formula": "Pt3Ga", "space_group": "P4/mbm", "share_of_atoms": 0.4, "formation_energy_eV_per_atom": -0.48, "structure_is_from": "the Materials Project"}], "energy_above_that_mixture_meV_per_atom": 28}, "structure": {"cell": {"a": 3.995, "c": 19.944}, "sites": [["Pt", "2a", 0, 0, 0], ["Pt", "4d", 0, 0.5, 0.25], ["Pt", "8g", 0, 0.5, 0.0966], ["Ga", "2b", 0, 0, 0.5], ["Ge", "4e", 0, 0, 0.1725]], "relaxed_in": "r²SCAN", "before_relaxation": {"source": "a calculated one from the Alexandria database", "space_group": "I4/mmm", "cell": {"a": 4.025, "c": 20.215}, "sites": [["Pt", "2a", 0, 0, 0], ["Pt", "4d", 0, 0.5, 0.25], ["Pt", "8g", 0, 0.5, 0.0962], ["Ga", "2b", 0, 0, 0.5], ["Ge", "4e", 0, 0, 0.1724]]}}, "notes_on_the_results": {"notes": ["The relaxed crystal is itself among the listed phases, one from Alexandria.", "No lower state came from starting with parallel or opposed spins."]}, "run_times": {"relaxation_and_ground_state": ["The learned potential PET-MAD, first guess at the structure, which DFT may not use (10 atoms): 12 s on 4 vCPUs (AMD EPYC).", "Our DFT code, r²SCAN single point, 8 runs: from 7 s (10 atoms, 200 k-points, light settings) to 27 s (20 atoms, 100 k-points, spin-polarised, light settings) on 4 vCPUs (AMD EPYC), summing to 1.8 min.", "Our DFT code, r²SCAN single point, 2 runs (20 atoms, 100 k-points, spin-polarised, light settings): 11 to 13 s each on 16 vCPUs (AMD EPYC).", "Our DFT code, r²SCAN relaxation, 2 runs (10 atoms): 8 s (256 k-points, 6 steps) and 9 s (675 k-points, 4 steps) on 16 vCPUs (AMD EPYC).", "Our DFT code, r²SCAN single point with band energies (10 atoms, 288 k-points, bands at 157 k-points): 8 s on 16 vCPUs (AMD EPYC).", "Our DFT code, r²SCAN single point with density of states (10 atoms, 144 k-points, 1,152-point k-mesh for the density of states): 17 s on 4 vCPUs (AMD EPYC).", "Our DFT code, r²SCAN+SOC single point with density of states (10 atoms, 144 k-points, 1,152-point k-mesh for the density of states): 21 s on 16 vCPUs (AMD EPYC).", "Together these used 28 vCPU-minutes."]}}